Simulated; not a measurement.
{"formula": "Ti3S", "space_group": "P4_2/n", "property": "Bader charges", "method": {"name": "r²SCAN, with Bader's analysis of the density", "program": "our DFT code", "known_error": "In our tests on over 100 crystals, our DFT code's and VASP's mean charges of an element differed by 0.01 e in the median, and by about 0.3 e at most, in perchlorates, where our DFT code's match a calculation with all the electrons."}, "notes": ["Sites are numbered by element in the order of the structure's list, and are given only where an element's atoms differ by 0.05 e or more.", "A Bader charge is not an oxidation state: in a salt it's usually smaller, and in an alloy it also counts how the atoms share the space.", "Our own script averages the atoms' charges, and gives any maximum of the density on a bond between two like atoms of a non-metal or metalloid to those atoms.", "Electrons between the atoms, as in an electride, count as an atom's unless the density has a maximum there."], "caution": "The crystal's structure or ground state is in some doubt; see the notes after the results.", "values": {"mean_charges_e": {"Ti": 0.63, "S": -1.88}, "charges_of_unlike_sites_e": {"Ti1": 0.49, "Ti2": 0.77, "Ti3": 0.62}, "mean_basin_volumes_Å3": {"Ti": 13.4, "S": 19.1}}, "structure": {"origin_choice": 2, "cell": {"a": 9.79, "c": 4.963}, "sites": [["Ti", "8g", 0.0347, 0.5692, 0.2321], ["Ti", "8g", 0.1102, 0.2222, 0.0316], ["Ti", "8g", 0.1442, 0.6641, 0.705], ["S", "8g", 0.0431, 0.2108, 0.5383]], "relaxed_in": "r²SCAN", "starting_structure": "a guess, made by putting other elements into another crystal's structure, and relaxing or resizing it with learned potentials"}, "ground_state": {"method": "r²SCAN", "program": "our DFT code", "energy_above_hull_meV_per_atom": 5, "magnetic_order": "antiferromagnetic", "kind_of_order_is_decided_in_this_method": false}, "notes_on_the_results": {"notes": ["The remaining notes are on the crystal's structure and ground state.", "The crystal lies 5 meV per atom above another structure of this formula, one from Alexandria in space group Cmcm.", "The magnetic order is undecided, since the lowest states are too close to rank with confidence. Only some starts reach its moments, and DFT often gives such a metal moments that the real one lacks, so this one's may not be real."]}, "run_times": {"this_property": ["Our DFT code, r²SCAN single point with Bader charges (32 atoms, 180 k-points, spin-polarised): 3.9 min on 16 vCPUs (AMD EPYC)."]}}